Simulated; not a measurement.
{"formula": "MnInMoF6", "space_group": "P-31c", "property": "relaxed structure and formation energy", "method": {"name": "r²SCAN+U (U = 1.7 eV on Mn and 2.7 eV on Mo)", "program": "dft", "known_error": "On oxides and halides with a U in our tests, it missed measured formation enthalpies by 0.03 eV per atom and volumes by 1% on average. Its competing phases and elements may have used any of our builds. Put on one zero, their energies agreed within 0.13 meV per atom in nine of ten, but about one magnetic run in fifty ended in another state."}, "notes": ["A learned potential took the relaxation's first steps, and DFT finished it. No distortion of lower symmetry was looked for, except any that an order of spins or orbitals brings, so the crystal may be unstable against one.", "The hull is built from a list of measured and predicted phases of these elements, in the same method. Most of those were relaxed by a learned potential and then loosely by DFT, which in a few left the potential's cell as it was.", "The energies of the metals with a U, and of O₂, F₂ and Cl₂, each have a shift that is fitted to measured formation enthalpies.", "In our tests on fluorides of Cr and Co, the method favoured the metal's higher valence by about 0.2 eV per metal atom, which bears on the energy above the hull.", "The formation energy is relative to Mn's fitted energy, tetragonal In, Mo's fitted energy and F₂'s fitted energy.", "Our list of phases has no other structure of this formula, so none was compared.", "The gap in r²SCAN+U may be too narrow, but a U on Mo or W can also open a gap in a crystal that is really a metal.", "r²SCAN+U can choose the wrong magnetic order, or give one to a crystal that really has none."], "caution": "Some of these results are doubtful; see the notes after them.", "values": {"formation_energy_eV_per_atom": -2.587, "energy_above_hull_meV_per_atom": 65, "band_gap_eV": 3.52, "gap_is_direct": false, "least_direct_gap_eV": 3.62, "density_g_per_cm3": 3.95, "volume_Å3_per_atom": 17.74, "magnetic_order": "ferromagnetic", "kind_of_order_is_decided_in_this_method": false, "net_moment_μB_per_formula_unit": 8.0, "dimensions_of_bonding": 3, "is_polar": false, "nearest_neighbours_Å": {"Mo–F": 2.07, "Mn–F": 2.13, "In–F": 2.74}, "neighbours": {"Mn": "6 F at 2.13 Å [MnF₆ octahedron, angles 77 to 96°]", "In": "6 F at 2.74 Å [InF₆ octahedron, angles 82 to 98°]", "Mo": "6 F at 2.07 Å [MoF₆ octahedron, angles 79 to 95°]", "F": "1 Mo at 2.07 Å, 1 Mn at 2.13 Å (Mo–F–Mn 102°) and 1 In at 2.74 Å"}, "shortest_distances_of_other_pairs_Å": {"Mn–Mo": 3.27}, "lowest_mixture_of_other_formulas": [{"formula": "InF3", "space_group": "R-3c", "share_of_atoms": 0.444, "formation_energy_eV_per_atom": -2.82, "structure_is_from": "the Materials Project"}, {"formula": "MnF2", "space_group": "P4_2/mnm", "share_of_atoms": 0.333, "formation_energy_eV_per_atom": -2.953, "structure_is_from": "the Materials Project"}, {"formula": "MoF3", "space_group": "R-3c", "share_of_atoms": 0.148, "formation_energy_eV_per_atom": -2.795, "structure_is_from": "the Materials Project"}, {"formula": "Mo", "share_of_atoms": 0.074}], "energy_above_that_mixture_meV_per_atom": 65}, "structure": {"cell": {"a": 5.67, "c": 11.472}, "sites": [["Mn", "2c", "1/3", "2/3", 0.25], ["In", "2b", 0, 0, 0], ["Mo", "2d", "2/3", "1/3", 0.25], ["F", "12i", 0.0079, 0.3717, 0.6551]], "relaxed_in": "r²SCAN+U (U = 1.7 eV on Mn and 2.7 eV on Mo)", "before_relaxation": {"source": "a calculated one from the Alexandria database", "space_group": "P-31c", "cell": {"a": 5.767, "c": 11.621}, "sites": [["Mn", "2c", "1/3", "2/3", 0.25], ["In", "2b", 0, 0, 0], ["Mo", "2d", "2/3", "1/3", 0.25], ["F", "12i", 0.0066, 0.3725, 0.6544]]}}, "notes_on_the_results": {"notes": ["Through its 6 F, Mn shares edges with 3 Mo, and corners with 6 In. Through its 6 F, In shares corners with 6 Mn and 6 Mo. Through its 6 F, Mo shares edges with 3 Mn, and corners with 6 In.", "The lowest calculated mixture of competing phases rests on the fitted energy of Mo, with which that metal's compounds are usually off by 0.1 eV for each of its atoms, and seldom by over 0.3. Alloys and other metal-rich compounds of Mo are left out in r²SCAN+U, and one of them might lower the mixture.", "The magnetic order is undecided, since the lowest states are too close to rank with confidence.", "The gap depends on the order: in r²SCAN+U and on the same k-points, another state, with opposed spins and no net moment, has a gap that is 0.28 eV wider.", "Occupations of the d shells' natural orbitals, out of 1 for each spin, with U = 1.7 eV on Mn and 2.7 eV on Mo: Mn, majority 1.00 × 3, 0.99 × 2 and minority 0.07 × 2, 0.02 × 3; Mo, majority 0.99 × 2, 0.98, 0.23 × 2 and minority 0.20 × 2, 0.09 × 2, 0.08.", "The band gap is indirect, from a point near k = (0.33, 0.33, 0.33) to M. Both edges of the gap belong to the majority spin. The least direct gap within one spin lies at M. Here k is in the reciprocal axes of the conventional cell."]}, "run_times": {"relaxation_and_ground_state": ["The learned potential PET-OMat, first guess at the structure, which DFT may not use (18 atoms): 9 s on 4 vCPUs (Intel Xeon).", "r²SCAN+U single point, 7 runs (18 atoms, 32 k-points, spin-polarised): from 11 s (light settings) to 16 s on 4 vCPUs (AMD EPYC), summing to 92 s.", "r²SCAN+U single point, 9 runs (spin-polarised, light settings): from 8 s (36 atoms, 16 k-points) to 18 s (72 atoms, 8 k-points) on 16 vCPUs (AMD EPYC), summing to 1.7 min.", "r²SCAN+U relaxation, 3 runs (18 atoms, spin-polarised): from 12 s to 20 s (both of those: 150 k-points, 2 steps) on 16 vCPUs (AMD EPYC), summing to 47 s.", "r²SCAN+U single point with band energies, 2 runs (18 atoms, 150 k-points, spin-polarised): 18 s (bands at 29 k-points) and 19 s (bands at 37 k-points) on 16 vCPUs (AMD EPYC).", "Together these used 57 vCPU-minutes."]}}